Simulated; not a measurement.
{"formula": "WSe2", "space_group": "R3m", "property": "point defect", "of": {"defect": "Tb on W's site"}, "method": {"name": "HSE06 supercell at one k-point, with the atoms held where r²SCAN+rVV10 left them after a search in PBEsol, and corrected for its size, with the 4f electrons of Tb held in the core, as many as Tb³⁺ has", "program": "VASP 6.6.1, with our DFT code for the band gap and the permittivities, and pydefect 0.10.1 for the correction", "known_error": "This sort of defect wasn't checked systematically, but donors' levels deeper than 0.1 eV were 0.3 eV from measured ones on average, and anion vacancies' 0.5 eV; any level at which the 4f shell of Tb gains or loses an electron is missing, and so is any charge that needs one."}, "notes": ["Charges from +3 to −1 were calculated, in a supercell of 48 atoms whose images lie 10.1 Å apart. There, at one mean-value k-point, away from Γ, VASP relaxed 16 defect structures with PBEsol, and then, with r²SCAN+rVV10, the best at each charge that the defect held. A relaxation stops, often at its first step in the second functional, once it is predicted to gain under 4 meV more in the first or 8 meV in the second, and that gain is counted. One that runs out of steps may have up to 50 meV left. The size correction (after Kumagai and Oba) uses a static permittivity of 6.3 to 14.6 by axis.", "No charge more negative than −1 was calculated, though it may reach one, so a level may be missing. This Tb has three valence electrons fewer than the W that it replaces, so the defect could take electrons as far as a charge of −3, and may well have further acceptor levels. Each charge's spin was chosen at a k-point that splits degenerate levels, and in PBEsol unless another came close there, so a higher one may be the true one. Only the nearest neighbours are listed, so longer bonds may be left out.", "The remaining notes are on the crystal's structure and ground state.", "The gap in r²SCAN+rVV10 is typically 20 to 30% too narrow, by our tests.", "With spin–orbit coupling a gap in r²SCAN+rVV10 is usually too narrow, so it needn't be nearer the real one than the gap without."], "caution": "Some of these results are doubtful; see the notes after them.", "values": {"host_band_gap_eV": 1.54, "further_charges_may_be_stable": true}, "structure": {"cell": {"a": 3.302, "c": 19.741}, "sites": [["W", "3a", 0, 0, 0], ["Se", "3a", 0, 0, 0.2491], ["Se", "3a", 0, 0, 0.4177]], "relaxed_in": "r²SCAN+rVV10", "starting_structure": "a calculated one from the Alexandria database"}, "ground_state": {"method": "r²SCAN+rVV10", "program": "our DFT code", "energy_above_hull_meV_per_atom": 0, "magnetic_order": "none"}, "notes_on_the_results": {"notes": ["VASP then ran HSE06 on three of the defect's structures and on the perfect cell, with the atoms held. Those are the states that were stable in r²SCAN or might become so, and the hybrid hasn't tested any other charge. The valence-band top is the perfect cell's highest level, moved by r²SCAN's step from its k-point to the true top, and the gap of 1.5 eV is HSE06's by our DFT code. These values leave out spin–orbit coupling, which narrows the ground state's gap by 0.15 eV.", "As the Fermi level rises through the gap, the defect's charge goes from 0 to −1. (0/−1) lies 0.39 eV above the valence-band top and 1.15 eV below the conduction-band bottom. No positive state was found to be stable in the gap (though the crossing (+1/0) lies only 0.09 eV inside the valence band).", "Counting from the valence-band top, the study from r²SCAN+rVV10's energies, in the same gap, has (0/−1) at 0.26 eV.", "At a charge of −1, it has 6 Se at 2.71 to 2.73 Å, where W had 6 Se at 2.53 Å. At a charge of 0, with three unpaired electrons and 86% of the atoms' spin on six W and one Tb, it has 6 Se at 2.73 Å, where W had 6 Se at 2.53 Å.", "The 4f electrons of Tb are held in the core, so any band edge, level or trapping that they would bring is left out. Not every starting structure settled in the search for a distortion that traps a hole at a charge of −1, so a lower state at a charge of 0 may have been missed."]}, "run_times": {"this_property": ["Our DFT code, r²SCAN single point, 2 runs (3 atoms): 5 s (196 k-points) and 8 s (722 k-points) on 4 vCPUs (AMD EPYC).", "Our DFT code, r²SCAN single point with band energies, 4 runs (3 atoms): from 5 s (196 k-points, bands at 26 k-points) to 8 s (196 k-points, bands at 112 k-points) on 4 vCPUs (AMD EPYC), summing to 24 s.", "Our DFT code, HSE06 single point with band energies (3 atoms, 256 k-points, bands at 4 k-points): 21 s on 16 vCPUs (AMD EPYC).", "Our DFT code, r²SCAN DFPT Γ-point phonons, permittivity and Born charges with their ground state (3 atoms, 256 k-points, further k-points of its own for the field's response): 15 s on 4 vCPUs (AMD EPYC).", "pydefect, finite-size charge corrections, 21 runs: 2 to 3 s each on 4 vCPUs, summing to 45 s.", "Its runs, timed or not, include those on the perfect crystal, and the semilocal search for the defect's structures."]}}